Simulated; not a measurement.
{"case": "Te in place of Si at the interface of C49-TiSi₂(021) on Si(110)", "method": "The results below are calculated by density functional theory, and not measured. Each follows the name of its functional. The learned potential PET-MAD relaxed 288 starting structures. From its lowest and displacements of the best, r²SCAN in our DFT code (PAW, 500 eV, Gaussian smearing of 0.1 eV) relaxed 28 to 0.02 eV/Å on a shifted 3×3 k-mesh, and gave the listed sites' values on 5×5. The slab has a dipole correction. Its two ends are held, at the distance that PET-MAD's relaxation or else the clean cell gave, unless r²SCAN's stress across it was over 0.3 GPa and so reset that. HSE06, also in our DFT code, ran on the whole cell at r²SCAN's structures. Its value is its difference from r²SCAN on 3×3, added to r²SCAN's. Taking that on 2×2 instead moves the energies and shifts that are given by up to 0.01 eV. For 4 of HSE06's sites our DFT code warned that a state with a gap or unpaired electrons might lie lower, which wasn't pursued. Band edges are the bulk crystal's in the same functional, placed in the cell by the potential at its atoms. For the lower density, only each region's lowest site, and any undistorted rival of a distorted one, were relaxed again by r²SCAN in a wider cell, with spin where they had it and values on 2×3. The meshes leave a change of under about 0.03 eV between the densities unresolved. A site has spin only where a moment is given. Nothing has spin–orbit coupling.", "check_against_measurements": "This method failed its check against measurements: r²SCAN missed 14 segregation and partition energies at silicides and germanides by 0.46 eV (root mean square), against 0.28 eV for guessing zero, though nearly all of those rest on one study each and about half weren't at equilibrium. Its shifts at the lowest site missed 22 measured changes in the effective barrier, mostly at unknown densities of dopant, by 0.26 eV, against 0.29 eV for guessing no change, and had the right sign for only 11 of the 15 that were 0.1 eV or more. No measurement tested the segregation energy from the semiconductor's interior, which site is lowest, the barriers themselves, or any value in HSE06 or at the lower density.", "numerical_checks": "In 24 cases at contacts, r²SCAN single points in VASP came within 0.08 eV of our DFT code's for one segregation energy each and any shift, and a finer k-mesh moved those by up to 0.04 eV. A longer search found no lower site for that energy but for a form of Se in Si that only a dense sheet can take. A slab thinner by a fifth moved four dopants' energies at one contact by up to 0.07 eV from the semiconductor's interior and 0.13 eV from the metal's.", "limits": "This is one ordered interface at 0 K, with one dopant atom in each cell. It has no steps, dislocations, vacancies, clusters or second phases, which can dominate a real sample, and nothing tests whether so much of the dopant would dissolve.", "interface": "Calculated figures here are r²SCAN's, unless another method is named. C49-TiSi₂ (space group Cmcm, with a = 3.53, b = 13.52 and c = 3.57 Å before straining) is laid with its (021) face on Si(110), and its [−1 0 0] direction along the semiconductor's [0 0 1]. The semiconductor has r²SCAN's own lattice, and the contact is strained to fit it, by +2.9% along that direction and +0.8% across it. That leaves it under a mean tension of 3.5 GPa, which a relaxed film lacks. That stress lowers a dopant's energy inside the contact by about 0.11 eV for each 5 Å³ that it adds, and does the opposite for one that shrinks the crystal. This orientation was picked because it fits a small cell, and needn't be the one in which a real film grows. The Si ends in a plane of 8 Si. The next plane has 1 Si, and the one over it 3 Si. The bonds from the semiconductor to the contact, up to 1.2 times the sum of the covalent radii, are 12 Si–Ti of 2.58 to 3.14 Å and 5 Si–Si of 2.30 to 2.45 Å. The slab has 29 Å of the semiconductor under 16 Å of the contact. The contact's far face is held on the strained crystal's sites, and is bare. Hydrogen closes every bond of the semiconductor's far face. The learned potential PET-MAD searched over where each crystal ends and how the two lie, with single atoms of Ti and Si added or removed, and r²SCAN relaxed 10 of its lowest structures. The lowest of those was taken. Short anneals with that potential then found no lower arrangement of the same atoms. The search may have missed a lower structure, and kept only abrupt ones, so any mixing or further reaction of the two crystals is left out. The structure wasn't compared with a measured one.", "definitions": "The segregation energy is that of the cell with Te on the lowest site found at the interface, less that with it on the lowest found in one side's interior, both in place of Si. It is negative where the dopant prefers the interface, which reaches from about 4.9 Å under the boundary to 3.2 Å over it. The boundary is the height at which Si, below, meets C49-TiSi₂. The energies in sites count from that lowest site at the interface. Every cell is neutral and has one dopant, so in an interior too the dopants form a sheet. Its carriers can pass to the other side, 1 to 2 nm away, so that reference isn't a bulk crystal's at a set Fermi level. The shift is the doped cell's barrier for electrons less the clean cell's, from the electrostatic potential at the deep atoms of each side, so that it includes any band bending in the first 1 to 2 nm. The barrier for holes changes by as much the other way. A barrier lies between the Fermi level and a band edge of bulk Si, and is negative where the Fermi level is in that band. Te was also tried in place of Ti or as an interstitial, with DFT only where the potential put that near the lowest. Sites that replace different atoms are compared at the chemical potentials that the crystals Si and TiSi₂ set.", "warnings": ["In r²SCAN the fit leaves C49-TiSi₂ under a mean tension of 3.5 GPa, which can move a misfitting dopant's energy there by tenths of an eV from a relaxed film's.", "Some of these results are doubtful; see the notes after them."], "dopant_density_in_1e14_per_cm2": 1.19, "segregation_energy_eV": {"from the interior of Si": {"r2SCAN": -2.46, "HSE06": -2.67}, "from the interior of C49-TiSi₂": {"r2SCAN": -2.0, "HSE06": -2.02}}, "electron_barrier_shift_eV": {"r2SCAN": -0.25, "HSE06": -0.29}, "lowest_site_at_the_interface": {"relaxed_in": "r2SCAN", "place": "the first atomic layer of Si", "sort": "in place of Si", "height_over_the_boundary_A": -0.7, "neighbours": "3 Si at 2.56 to 2.89 Å and 2 Ti at 3.02 to 3.17 Å", "replaces_atom": 117}, "partition_energy_eV": {"inside C49-TiSi₂ less inside Si": {"r2SCAN": -0.45, "HSE06": -0.66}}, "barriers_eV": {"r2SCAN": {"clean": {"for electrons": 0.41, "for holes": 0.37}, "doped": {"for electrons": 0.16, "for holes": 0.62}}, "HSE06": {"clean": {"for electrons": 0.56, "for holes": 0.59}, "doped": {"for electrons": 0.27, "for holes": 0.88}}}, "at_a_lower_density_in_r2SCAN": {"dopant_density_in_1e14_per_cm2": 0.6, "segregation_energy_eV": {"from the interior of Si": -2.47, "from the interior of C49-TiSi₂": -2.0}, "electron_barrier_shift_eV": -0.12, "neighbours_at_the_interface": "3 Si at 2.56 to 2.88 Å and 2 Ti at 2.99 to 3.17 Å"}, "sites": [{"relaxed_in": "r2SCAN", "place": "the interior of Si", "sort": "in place of Si", "height_over_the_boundary_A": -16.2, "neighbours": "4 Si at 2.66 Å", "replaces_atom": 59, "counts_as_the_interface": false, "energy_eV": {"r2SCAN": 2.46, "HSE06": 2.67}, "raises_the_upper_ends_levels_against_the_lowers_by_eV": {"r2SCAN": 0.46}}, {"relaxed_in": "r2SCAN", "place": "the fifth atomic layer of Si", "sort": "in place of Si", "height_over_the_boundary_A": -8.5, "neighbours": "4 Si at 2.65 to 2.67 Å", "replaces_atom": 67, "counts_as_the_interface": false, "energy_eV": {"r2SCAN": 2.33}, "raises_the_upper_ends_levels_against_the_lowers_by_eV": {"r2SCAN": 0.39}}, {"relaxed_in": "r2SCAN", "place": "the third atomic layer of Si", "sort": "in place of Si", "height_over_the_boundary_A": -4.5, "neighbours": "3 Si at 2.60 to 2.63 Å", "replaces_atom": 113, "largest_move_of_another_atom_A": 1.2, "counts_as_the_interface": true, "energy_eV": {"r2SCAN": 1.44, "HSE06": 1.42}, "electron_barrier_shift_eV": {"r2SCAN": -0.42, "HSE06": -0.56}}, {"relaxed_in": "r2SCAN", "place": "the first atomic layer of Si", "sort": "in place of Si", "height_over_the_boundary_A": -1.1, "neighbours": "3 Si at 2.55 to 2.90 Å and 1 Ti at 2.95 Å", "replaces_atom": 130, "largest_move_of_another_atom_A": 0.7, "counts_as_the_interface": true, "energy_eV": {"r2SCAN": 0.85}, "electron_barrier_shift_eV": {"r2SCAN": -0.13}}, {"relaxed_in": "r2SCAN", "place": "the first atomic layer of Si", "sort": "in place of Si", "height_over_the_boundary_A": -0.8, "neighbours": "3 Si at 2.61 to 2.74 Å and 1 Ti at 2.75 Å", "replaces_atom": 138, "counts_as_the_interface": true, "energy_eV": {"r2SCAN": 0.41}, "electron_barrier_shift_eV": {"r2SCAN": -0.25}}, {"relaxed_in": "r2SCAN", "place": "the first atomic layer of Si", "sort": "in place of Si", "height_over_the_boundary_A": -0.7, "neighbours": "3 Si at 2.56 to 2.89 Å and 2 Ti at 3.02 to 3.17 Å", "replaces_atom": 117, "counts_as_the_interface": true, "energy_eV": {"r2SCAN": 0.0, "HSE06": 0.0}, "electron_barrier_shift_eV": {"r2SCAN": -0.25, "HSE06": -0.29}}, {"relaxed_in": "r2SCAN", "place": "the second atomic layer of C49-TiSi₂", "sort": "in place of Si", "height_over_the_boundary_A": 0.6, "neighbours": "3 Si at 2.55 to 2.95 Å and 3 Ti at 2.72 to 2.99 Å", "replaces_atom": 139, "moved_off_that_site_A": 0.5, "counts_as_the_interface": true, "energy_eV": {"r2SCAN": 0.44}, "electron_barrier_shift_eV": {"r2SCAN": -0.05}}, {"relaxed_in": "r2SCAN", "place": "the interior of C49-TiSi₂", "sort": "in place of Si", "height_over_the_boundary_A": 10.2, "neighbours": "4 Ti at 2.71 to 2.74 Å and 4 Si at 2.72 to 2.73 Å", "replaces_atom": 204, "counts_as_the_interface": false, "energy_eV": {"r2SCAN": 2.0, "HSE06": 2.02}}], "change_in_an_electrons_potential_energy": {"about": "In r²SCAN, with the dopant on that lowest site: the median over the other atoms in slices of 4 Å, against the deep atoms of Si.", "height_over_the_boundary_A": [-30, -27, -22, -17, -13, -9, -6, -2, 2, 6, 10, 14, 16], "eV": [0.0, 0.0, 0.0, 0.0, 0.0, -0.01, -0.01, 0.03, 0.25, 0.25, 0.25, 0.25, 0.25]}, "structures": {"about": "Cartesian positions in Å, both relaxed in r²SCAN. The doped one has the lowest site at the interface, and began from PET-MAD's relaxed structure. Atoms count from 1.", "cell": [[7.6993, 5.4442, 0.0], [-7.6993, 5.4442, 0.0], [0.0, 0.0, 60.3723]], "boundary_z": 37.36, "held_atoms": [1, 2, 3, 4, 13, 14, 15, 16, 25, 26, 27, 28, 37, 38, 39, 40, 49, 50, 51, 52, 53, 54, 55, 56, 190, 191, 193, 194, 208, 209, 211, 212, 226, 227, 229, 230], "clean": ["Si -1.937 8.172 7.717", "Si -3.861 4.068 7.717", "Si 7.688 5.440 9.626", "Si -1.936 6.799 9.626", "Si 1.914 2.717 11.548", "Si -0.011 9.523 11.548", "Si 3.839 5.439 13.472", "Si 1.914 1.356 13.472", "Si -1.936 2.718 15.397", "Si 3.839 4.078 15.397", "Si -0.010 5.439 17.322", "Si 5.764 6.801 17.322", "Si 1.913 2.728 7.717", "Si -0.012 9.512 7.717", "Si 3.838 5.440 9.626", "Si 1.913 1.355 9.626", "Si -1.936 2.718 11.548", "Si 3.838 4.078 11.548", "Si -0.011 5.439 13.473", "Si 5.763 6.801 13.472", "Si 1.914 8.162 15.396", "Si -0.011 4.079 15.397", "Si -3.860 5.440 17.321", "Si 1.914 6.800 17.321", "Si 1.913 8.172 7.717", "Si -0.012 4.067 7.717", "Si -3.861 5.440 9.626", "Si 1.913 6.799 9.626", "Si -1.936 8.162 11.548", "Si -3.861 4.078 11.548", "Si 7.688 5.439 13.471", "Si -1.936 6.801 13.472", "Si 1.914 2.718 15.397", "Si -0.011 9.523 15.396", "Si 3.839 5.439 17.322", "Si 1.914 1.357 17.322", "Si -1.937 2.728 7.717", "Si 3.838 4.068 7.717", "Si -0.011 5.440 9.626", "Si 5.763 6.800 9.626", "Si 1.914 8.162 11.548", "Si -0.011 4.078 11.548", "Si -3.861 5.439 13.472", "Si 1.914 6.801 13.472", "Si -1.935 8.162 15.397", "Si -3.860 4.079 15.397", "Si 7.689 5.440 17.320", "Si -1.935 6.801 17.322", "H -1.936 7.305 6.500", "H -3.862 4.935 6.500", "H 1.913 1.861 6.501", "H -0.012 10.379 6.500", "H 1.913 7.305 6.500", "H -0.012 4.935 6.501", "H -1.936 1.861 6.501", "H 3.838 4.935 6.501", "Si 1.914 8.162 19.245", "Si -0.010 4.079 19.248", "Si -3.860 5.440 21.171", "Si 1.915 6.800 21.169", "Si -1.934 8.161 23.096", "Si -3.860 4.079 23.096", "Si 7.689 5.441 25.011", "Si -1.935 6.800 25.022", "Si 1.916 2.719 26.953", "Si -0.009 9.522 26.929", "Si 3.842 5.436 28.877", "Si 1.915 1.363 28.883", "Si -1.944 2.722 30.797", "Si 3.851 4.063 30.800", "Si -1.935 8.162 19.246", "Si -3.860 4.079 19.246", "Si 7.689 5.440 21.167", "Si -1.935 6.800 21.171", "Si 1.915 2.718 23.099", "Si -0.010 9.523 23.089", "Si 3.841 5.439 25.023", "Si 1.915 1.358 25.025", "Si -1.938 2.720 26.947", "Si 3.841 4.078 26.949", "Si -0.011 5.435 28.881", "Si 5.762 6.803 28.871", "Si 1.909 8.163 30.771", "Si -0.017 4.080 30.818", "Si -1.935 2.718 19.246", "Si 3.840 4.079 19.247", "Si -0.010 5.439 21.173", "Si 5.764 6.801 21.171", "Si 1.915 8.162 23.092", "Si -0.010 4.079 23.099", "Si -3.861 5.440 25.021", "Si 1.915 6.799 25.016", "Si -1.934 8.160 26.947", "Si -3.862 4.082 26.947", "Si 7.690 5.448 28.841", "Si -1.933 6.797 28.873", "Si 1.913 2.721 30.821", "Si -0.007 9.532 30.751", "Si 1.915 2.718 19.247", "Si -0.010 9.523 19.244", "Si 3.840 5.439 21.172", "Si 1.915 1.357 21.173", "Si -1.935 2.718 23.096", "Si 3.840 4.078 23.097", "Si -0.010 5.439 25.026", "Si 5.764 6.802 25.021", "Si 1.916 8.160 26.937", "Si -0.010 4.077 26.953", "Si -3.863 5.441 28.875", "Si 1.915 6.795 28.858", "Si -1.920 8.156 30.798", "Si -3.868 4.080 30.800", "Si -0.016 5.416 32.767", "Si -1.931 1.365 32.726", "Si 1.970 8.216 34.485", "Si 0.027 4.072 34.738", "Si -3.828 5.177 36.768", "Si 1.849 7.325 36.621", "Si -3.853 5.446 32.722", "Si 1.914 6.763 32.666", "Si -2.017 8.195 34.639", "Si -3.829 4.114 34.658", "Si 0.054 10.661 36.359", "Si -2.172 6.932 36.632", "Si -0.839 9.582 38.281", "Si 3.836 5.439 32.712", "Si 1.926 1.373 32.760", "Si -1.928 2.738 34.653", "Si 3.776 4.157 34.702", "Si 0.058 5.795 36.368", "Si -1.783 1.261 36.507", "Si -0.927 5.861 38.452", "Si -0.009 0.020 32.652", "Si -1.951 6.802 32.733", "Si 1.923 2.638 34.775", "Si -0.028 9.418 34.446", "Si 3.695 5.748 36.577", "Si -5.761 6.617 36.711", "Si -0.884 2.389 38.343", "Si 3.460 3.811 37.837", "Ti -5.907 4.203 38.712", "Ti -2.708 4.162 39.197", "Si 3.177 4.163 40.140", "Si -0.045 4.115 39.810", "Ti -4.298 4.145 41.910", "Ti -1.010 4.147 42.243", "Si 5.409 4.145 40.952", "Si 4.766 4.153 43.231", "Si 1.624 4.154 42.867", "Si 0.838 9.595 41.258", "Si -0.685 9.585 44.054", "Si -5.241 4.147 44.416", "Ti 1.734 5.842 38.792", "Ti 5.031 5.885 39.145", "Si -4.489 6.006 39.908", "Si -0.051 0.528 39.714", "Ti 3.397 5.990 41.942", "Ti 6.713 5.953 42.242", "Si -2.392 5.982 40.961", "Si -2.950 5.960 43.251", "Si -6.068 5.946 42.853", "Si 0.809 5.967 41.312", "Si -0.700 5.972 44.057", "Si 2.452 5.966 44.427", "Ti 1.697 2.385 38.980", "Ti -2.565 7.814 39.154", "Si 3.210 7.746 39.802", "Si 0.053 7.771 39.653", "Ti -4.312 7.763 41.951", "Ti -0.957 7.783 42.200", "Si -2.394 2.307 40.921", "Si -2.949 2.338 43.232", "Si 1.637 7.789 42.833", "Si 0.769 2.312 41.362", "Si -0.705 2.331 44.064", "Si 2.441 2.332 44.429", "Ti -2.641 4.148 45.071", "Ti 0.670 4.152 45.345", "Si -1.275 9.592 46.350", "Si 3.281 4.152 45.997", "Ti -0.986 4.150 48.174", "Ti 2.315 4.150 48.453", "Si 0.960 9.592 47.187", "Si 0.353 9.594 49.489", "Si 4.948 4.151 49.139", "Si -3.594 4.150 47.578", "Ti 0.708 4.150 51.285", "Ti 3.945 4.150 51.566", "Si -5.113 4.150 50.340", "Si -5.576 4.150 52.676", "Si -1.013 9.594 52.303", "Si -1.942 4.149 50.745", "Si -3.331 4.150 53.500", "Si -0.195 4.150 53.872", "Ti 5.056 5.967 45.069", "Ti 0.673 0.514 45.343", "Si -1.281 5.969 46.355", "Si -4.418 5.962 45.999", "Ti 6.713 5.965 48.174", "Ti -5.383 5.964 48.455", "Si 0.956 5.967 47.187", "Si 0.351 5.966 49.490", "Si -2.754 5.965 49.140", "Si 4.107 5.963 47.577", "Ti 0.708 0.521 51.285", "Ti -3.752 5.963 51.568", "Si 2.586 5.966 50.338", "Si 2.124 5.965 52.676", "Si -1.013 5.965 52.303", "Si 5.756 5.965 50.746", "Si 4.368 5.965 53.500", "Si -0.195 0.521 53.872", "Ti -2.647 7.779 45.061", "Ti 0.677 7.780 45.339", "Si -1.287 2.333 46.361", "Si 3.283 7.781 45.998", "Ti -0.986 7.781 48.173", "Ti 2.317 7.780 48.454", "Si 0.953 2.332 47.187", "Si 0.351 2.336 49.490", "Si -2.751 2.336 49.141", "Si -3.595 7.779 47.579", "Ti 0.707 7.780 51.285", "Ti 3.947 7.779 51.566", "Si 2.587 2.335 50.339", "Si 2.124 2.336 52.676", "Si -1.013 2.336 52.303", "Si -1.943 7.779 50.749", "Si -3.331 7.780 53.500", "Si -0.195 7.780 53.872"], "doped": ["Si -1.937 8.172 7.659", "Si -3.861 4.068 7.659", "Si 7.688 5.440 9.567", "Si -1.936 6.799 9.567", "Si 1.910 2.722 11.488", "Si -0.015 9.527 11.489", "Si 3.832 5.449 13.411", "Si 1.907 1.366 13.413", "Si -1.945 2.733 15.334", "Si 3.830 4.093 15.336", "Si -0.023 5.460 17.259", "Si 5.752 6.821 17.260", "Si 1.913 2.728 7.659", "Si -0.012 9.512 7.658", "Si 3.838 5.440 9.568", "Si 1.913 1.355 9.568", "Si -1.940 2.722 11.488", "Si 3.835 4.082 11.490", "Si -0.017 5.450 13.411", "Si 5.757 6.810 13.412", "Si 1.905 8.177 15.333", "Si -0.020 4.093 15.337", "Si -3.873 5.460 17.257", "Si 1.902 6.820 17.259", "Si 1.913 8.172 7.659", "Si -0.012 4.067 7.659", "Si -3.861 5.440 9.567", "Si 1.913 6.799 9.567", "Si -1.940 8.166 11.487", "Si -3.865 4.083 11.490", "Si 7.682 5.449 13.410", "Si -1.942 6.810 13.412", "Si 1.905 2.733 15.335", "Si -0.020 9.537 15.335", "Si 3.827 5.460 17.258", "Si 1.902 1.377 17.260", "Si -1.937 2.728 7.659", "Si 3.838 4.068 7.659", "Si -0.011 5.440 9.568", "Si 5.763 6.800 9.568", "Si 1.910 8.166 11.487", "Si -0.015 4.083 11.491", "Si -3.867 5.450 13.410", "Si 1.908 6.810 13.412", "Si -1.945 8.177 15.334", "Si -3.870 4.093 15.336", "Si 7.677 5.460 17.256", "Si -1.948 6.820 17.260", "H -1.936 7.305 6.442", "H -3.862 4.935 6.442", "H 1.913 1.861 6.442", "H -0.012 10.379 6.442", "H 1.913 7.305 6.442", "H -0.012 4.935 6.442", "H -1.936 1.861 6.442", "H 3.838 4.935 6.442", "Si 1.899 8.187 19.180", "Si -0.026 4.104 19.185", "Si -3.878 5.470 21.104", "Si 1.897 6.830 21.105", "Si -1.955 8.197 23.031", "Si -3.881 4.114 23.029", "Si 7.666 5.481 24.941", "Si -1.958 6.840 24.958", "Si 1.890 2.764 26.885", "Si -0.035 9.568 26.859", "Si 3.814 5.486 28.805", "Si 1.886 1.415 28.818", "Si -1.975 2.771 30.730", "Si 3.824 4.126 30.733", "Si -1.950 8.187 19.182", "Si -3.875 4.104 19.182", "Si 7.671 5.471 21.100", "Si -1.953 6.830 21.108", "Si 1.894 2.754 23.033", "Si -0.031 9.558 23.023", "Si 3.817 5.479 24.955", "Si 1.891 1.398 24.959", "Si -1.963 2.766 26.878", "Si 3.815 4.122 26.881", "Si -0.039 5.485 28.813", "Si 5.732 6.853 28.802", "Si 1.876 8.216 30.704", "Si -0.055 4.130 30.746", "Si -1.951 2.743 19.182", "Si 3.825 4.103 19.184", "Si -0.028 5.470 21.107", "Si 5.746 6.831 21.107", "Si 1.894 8.197 23.026", "Si -0.031 4.114 23.034", "Si -3.884 5.481 24.949", "Si 1.892 6.839 24.950", "Si -1.959 8.206 26.882", "Si -3.888 4.126 26.874", "Si 7.660 5.498 28.768", "Si -1.960 6.848 28.811", "Si 1.887 2.786 30.750", "Si -0.036 9.584 30.676", "Si 1.899 2.743 19.183", "Si -0.025 9.548 19.180", "Si 3.822 5.470 21.106", "Si 1.897 1.387 21.109", "Si -1.956 2.753 23.030", "Si 3.820 4.113 23.032", "Si -0.033 5.479 24.958", "Si 5.741 6.842 24.956", "Si 1.889 8.205 26.870", "Si -0.036 4.123 26.887", "Si -3.891 5.494 28.794", "Si 1.888 6.844 28.793", "Si -1.954 8.211 30.738", "Si -3.899 4.134 30.714", "Si -0.062 5.472 32.688", "Si -1.948 1.416 32.659", "Si 1.884 8.180 34.451", "Si -0.024 4.200 34.690", "Te -3.818 5.206 36.664", "Si 1.880 7.410 36.652", "Si -3.893 5.526 32.619", "Si 1.872 6.799 32.585", "Si -2.047 8.321 34.554", "Si -3.880 4.016 34.402", "Si -0.014 10.682 36.307", "Si -1.891 7.366 36.691", "Si -0.857 9.545 38.226", "Si 3.808 5.499 32.646", "Si 1.888 1.459 32.698", "Si -1.918 2.760 34.609", "Si 3.733 4.257 34.652", "Si 0.067 5.897 36.384", "Si -1.819 1.290 36.482", "Si -0.937 5.819 38.463", "Si -0.020 0.085 32.564", "Si -1.981 6.868 32.684", "Si 1.867 2.757 34.700", "Si -0.035 9.499 34.356", "Si 3.677 5.771 36.571", "Si -6.028 6.853 36.699", "Si -0.854 2.381 38.325", "Si 3.432 3.831 37.840", "Ti -5.957 4.135 38.748", "Ti -2.662 4.143 39.241", "Si 3.170 4.159 40.146", "Si -0.022 4.100 39.830", "Ti -4.292 4.129 41.916", "Ti -0.995 4.131 42.261", "Si 5.412 4.127 40.940", "Si 4.772 4.139 43.230", "Si 1.635 4.137 42.874", "Si 0.836 9.570 41.267", "Si -0.681 9.572 44.057", "Si -5.235 4.134 44.421", "Ti 1.731 5.844 38.808", "Ti 5.041 5.880 39.142", "Si -4.503 5.971 39.926", "Si -0.048 0.502 39.706", "Ti 3.408 5.977 41.945", "Ti 6.717 5.934 42.240", "Si -2.382 5.961 40.964", "Si -2.944 5.943 43.253", "Si -6.062 5.926 42.857", "Si 0.815 5.957 41.322", "Si -0.691 5.959 44.063", "Si 2.457 5.952 44.433", "Ti 1.709 2.373 39.016", "Ti -2.569 7.796 39.134", "Si 3.231 7.729 39.777", "Si 0.046 7.749 39.679", "Ti -4.306 7.745 41.949", "Ti -0.963 7.763 42.215", "Si -2.384 2.290 40.929", "Si -2.942 2.324 43.236", "Si 1.641 7.773 42.840", "Si 0.773 2.284 41.378", "Si -0.697 2.315 44.069", "Si 2.447 2.318 44.436", "Ti -2.636 4.134 45.073", "Ti 0.675 4.139 45.349", "Si -1.274 9.582 46.352", "Si 3.287 4.140 46.000", "Ti -0.984 4.141 48.177", "Ti 2.317 4.143 48.454", "Si 0.961 9.582 47.189", "Si 0.354 9.588 49.491", "Si 4.950 4.143 49.141", "Si -3.591 4.140 47.581", "Ti 0.708 4.148 51.287", "Ti 3.945 4.146 51.567", "Si -5.112 4.145 50.341", "Si -5.576 4.150 52.676", "Si -1.013 9.594 52.304", "Si -1.942 4.145 50.747", "Si -3.331 4.150 53.500", "Si -0.195 4.150 53.872", "Ti 5.059 5.954 45.070", "Ti 0.679 0.501 45.345", "Si -1.279 5.958 46.359", "Si -4.413 5.950 46.002", "Ti 6.716 5.957 48.177", "Ti -5.381 5.955 48.457", "Si 0.960 5.958 47.189", "Si 0.353 5.960 49.491", "Si -2.751 5.959 49.142", "Si 4.110 5.954 47.580", "Ti 0.708 0.517 51.287", "Ti -3.753 5.959 51.570", "Si 2.588 5.960 50.340", "Si 2.124 5.965 52.676", "Si -1.013 5.965 52.304", "Si 5.756 5.960 50.750", "Si 4.368 5.965 53.500", "Si -0.195 0.521 53.872", "Ti -2.645 7.765 45.065", "Ti 0.681 7.770 45.343", "Si -1.284 2.323 46.364", "Si 3.288 7.768 46.001", "Ti -0.984 7.771 48.176", "Ti 2.320 7.773 48.456", "Si 0.955 2.321 47.191", "Si 0.352 2.330 49.493", "Si -2.749 2.329 49.144", "Si -3.593 7.769 47.581", "Ti 0.707 7.776 51.285", "Ti 3.947 7.776 51.568", "Si 2.587 2.329 50.340", "Si 2.124 2.336 52.676", "Si -1.013 2.336 52.304", "Si -1.943 7.774 50.751", "Si -3.331 7.780 53.500", "Si -0.195 7.780 53.872"]}, "notes_on_the_results": {"warnings": ["On some of the other sites r²SCAN's Fermi level reaches a band edge, which limits their shifts.", "In r²SCAN a site about halfway to the interior of Si differs from the like site there by −0.12 eV, so that reference depends on its depth or its neighbours."]}, "run_times": ["r²SCAN relaxation in our DFT code, 31 runs (230 to 231 atoms): 370 to 940 s each on 16 vCPUs (AMD EPYC).", "search of the dopant's sites with the learned potential PET-MAD (230 atoms): 763 s on 16 vCPUs (Intel Xeon).", "r²SCAN single point in our DFT code, 21 runs (2 to 230 atoms): 3 to 922 s each on 16 vCPUs (AMD EPYC).", "r²SCAN single point in our DFT code, 7 runs (230 to 460 atoms): 315 to 608 s each on 32 vCPUs (AMD EPYC).", "HSE06 single point in our DFT code, 5 runs (230 atoms): 453 to 522 s each on 60 vCPUs (AMD EPYC, Intel Xeon).", "HSE06 single point in our DFT code, 5 runs (230 atoms): 231 to 317 s each on 32 vCPUs (AMD EPYC).", "r²SCAN relaxation in our DFT code, 4 runs (460 atoms): 465 to 778 s each on 32 vCPUs (AMD EPYC).", "r²SCAN band edges of a bulk crystal in our DFT code, 2 runs (2 atoms): 5 s each on 16 vCPUs (AMD EPYC).", "HSE06 band edges of a bulk crystal in our DFT code (2 atoms): 7 s on 16 vCPUs (AMD EPYC)."]}